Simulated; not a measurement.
{"material": "amorphous As₃₀Te₅₆Se₁₄", "nominal_atomic_percent": {"As": 30.0, "Se": 14.0, "Te": 56.0}, "how_its_cells_were_made": "A learned potential (a NEP) cooled 6 melts of about 100 atoms (starting temperature 1200 K) at 0.7 K/ps, under 0.3 GPa, and another, PET-MAD, annealed them. VASP, in r²SCAN+rVV10 without spin, then relaxed each glass's atoms and volume at 0 K. The melts were cooled under a load, which was chosen to bring six trial glasses near their measured densities. So fast a quench leaves more disorder than a real glass has, and the composition may really crystallise or unmix.", "cell": "Number 4 of 6. One cell's values scatter about the glass's.", "atoms_in_the_cell": {"As": 30, "Se": 14, "Te": 56}, "structure": {"method": "A learned potential's quench, last relaxed in r²SCAN+rVV10 by our DFT code.", "cubic_cell_side_angstrom": 14.751, "positions_angstrom": {"As": [[14.46, 9.63, 9.37], [1.76, 11.02, 3.36], [5.34, 3.91, 6.05], [10.4, 10.56, 13.92], [11.74, 6.78, 8.19], [10.2, 0.52, 1.5], [13.78, 8.51, 3.41], [14.68, 10.64, 14.24], [1.83, 0.99, 2.53], [5.04, 11.5, 4.76], [8.12, 8.5, 1.55], [13.69, 13.78, 3.15], [14.72, 6.53, 0.58], [2.28, 3.43, 2.85], [8.08, 2.43, 0.2], [9.32, 8.5, 13.14], [5.26, 4.96, 1.49], [11.85, 1.32, 10.53], [1.03, 1.48, 11.87], [6.78, 10.82, 8.31], [0.67, 11.35, 10.95], [3.93, 2.32, 10.25], [6.95, 6.92, 8.03], [6.14, 0.77, 7.88], [10.06, 5.57, 6.82], [1.27, 2.53, 14.14], [3.0, 4.07, 13.26], [10.87, 9.8, 5.94], [6.8, 11.19, 12.54], [8.66, 10.87, 0.92]], "Se": [[1.48, 13.12, 9.51], [3.22, 0.48, 11.7], [13.34, 7.74, 6.7], [2.73, 0.88, 0.3], [9.78, 7.24, 0.38], [2.02, 3.44, 5.25], [8.76, 0.08, 3.28], [9.14, 11.82, 12.3], [6.28, 1.81, 10.1], [14.18, 1.28, 2.2], [7.17, 2.39, 6.41], [9.5, 0.84, 10.56], [3.2, 5.62, 0.39], [4.66, 3.01, 2.8]], "Te": [[6.98, 5.66, 4.86], [13.12, 8.84, 0.79], [0.26, 5.72, 5.95], [4.74, 12.29, 9.22], [13.56, 5.18, 13.39], [9.31, 4.3, 9.08], [9.67, 0.32, 8.08], [4.98, 5.23, 8.34], [6.63, 13.95, 1.72], [3.07, 11.39, 6.57], [10.24, 2.68, 4.21], [6.39, 13.44, 11.21], [1.93, 8.16, 6.22], [13.6, 8.38, 11.59], [9.47, 4.74, 2.54], [8.59, 14.69, 14.17], [14.72, 1.86, 8.23], [14.24, 13.33, 7.85], [4.56, 13.85, 3.71], [10.28, 12.35, 8.38], [11.74, 4.01, 10.32], [1.23, 12.27, 1.08], [1.83, 8.12, 9.01], [5.0, 10.23, 1.5], [0.62, 4.79, 8.55], [11.62, 4.11, 0.75], [3.09, 10.55, 11.66], [8.53, 9.64, 4.8], [11.97, 4.0, 5.96], [10.28, 11.4, 2.95], [10.64, 7.67, 4.4], [10.26, 8.98, 8.38], [1.66, 8.39, 2.85], [9.74, 3.52, 13.23], [4.86, 6.77, 3.49], [7.21, 12.26, 6.12], [3.55, 1.4, 7.79], [12.36, 12.73, 10.17], [6.07, 8.29, 14.61], [14.38, 14.21, 12.75], [1.8, 8.92, 13.57], [14.47, 1.68, 5.44], [13.7, 5.27, 2.59], [5.39, 8.92, 7.17], [6.99, 7.93, 10.51], [5.17, 12.35, 14.38], [4.67, 6.84, 11.58], [14.14, 10.92, 4.5], [5.83, 2.87, 13.64], [6.89, 5.24, 12.43], [12.28, 1.29, 13.14], [11.9, 13.09, 1.24], [12.21, 14.47, 5.27], [10.93, 7.46, 11.37], [1.29, 5.43, 11.86], [1.57, 13.68, 5.62]]}}, "density": {"method": "The volume that VASP's r²SCAN+rVV10 gave after the learned potential's quench.", "known_error": "It was about 4% under the measured density in 32 chalcogenide glasses and films.", "g_per_cm3": 5.43}, "thermal_conductivity": {"method": "Calculated by the harmonic theory of Allen and Feldman, in r²SCAN+rVV10 without spin, by our plane-wave PAW DFT code. That relaxed the cell's atoms again at its volume, to 0.003 eV/Å, and found its force constants by perturbation theory, at 300 eV and Γ. They were interpolated to 4×4×4 wavevectors, with the long-ranged forces of the Born charges. A mode's diffusivity sums its couplings to the others by the heat flux, and we gave that sum's delta function a Gaussian's standard deviation of 0.3 meV, which is four spacings of the lower half of the modes. The modes have Bose–Einstein statistics, and the structure is frozen at every temperature. Anharmonicity, the long free paths of sound waves, any electrons' heat and a film's interfaces are left out.", "known_error": "It usually reads low, and it failed its check on changes. For about 35 chalcogenide glasses and films at room temperature, it gave a median of about 0.75 of the measured value, and 0.6 to 1.15 for eight in ten. Most bulk selenides read about 0.7, as did Ge₂Sb₂Te₅, the best-measured film, while one laboratory's films and two Te-rich glasses mostly read high. It followed the changes among bulk Ge–Ga–Se glasses, but among like tellurides it did worse than assuming none. Other temperatures are unchecked, and many such glasses soften or crystallise below 600 K.", "at_300_k_w_per_m_k": 0.137, "along_x_y_and_z_at_300_k_w_per_m_k": [0.124, 0.138, 0.149], "by_temperature_w_per_m_k": {"100 K": 0.129, "150 K": 0.134, "200 K": 0.136, "250 K": 0.137, "300 K": 0.137, "400 K": 0.137, "500 K": 0.138, "600 K": 0.138}}, "dielectric_response": {"method": "Perturbation theory in r²SCAN+rVV10 by our DFT code, on one shifted k-point, with the ions' part from the harmonic modes at Γ. One soft mode can dominate that part in a cell.", "known_error": "These weren't checked against measurements, and defect levels in a quenched cell's gap can inflate them. In 99 chalcogenide cells the electronic constant was a median 6% above that of a method in VASP, and the static one 9%. In this cell, the program warned that the k-points may be too few for this response.", "electronic_dielectric_constant": 16.6, "static_dielectric_constant": 32.0, "mean_born_charges_e": {"As": 1.35, "Se": -1.52, "Te": -0.34}}, "run_times": ["r²SCAN+rVV10 relaxation, perturbation theory with a field and Allen–Feldman sums in our DFT code (100 atoms): 3,256 s on 16 vCPUs (AMD EPYC)."]}